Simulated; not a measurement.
{"formula": "Mg3SeS2", "space_group": "Immm", "property": "point defect", "of": {"defect": "S on Se's site"}, "method": {"name": "DD-RSH-CAM supercell at one k-point, with the atoms held where r²SCAN left them after a search in PBEsol, and corrected for its size", "program": "VASP 6.6.1, with our DFT code for the band gap and the permittivities, and pydefect 0.10.1 for the correction", "known_error": "This sort of defect wasn't checked systematically, but donors' levels deeper than 0.1 eV were 0.4 eV from measured ones on average, and anion vacancies' 0.2 eV."}, "notes": ["Charges from +2 to −2 were calculated, in a supercell of 54 atoms whose images lie 11.2 Å apart. There, at one mean-value k-point, away from Γ, VASP relaxed 16 defect structures with PBEsol, and then, with r²SCAN, the best at each charge that the defect held. A relaxation stops, often at its first step in the second functional, once it is predicted to gain under 4 meV more in the first or 8 meV in the second, and that gain is counted. One that runs out of steps may have up to 50 meV left. The size correction (after Kumagai and Oba) uses a static permittivity of 15.5 to 17.0 by axis.", "An electron that might trap itself beside it wasn't sought.", "The remaining notes are on the crystal's structure and ground state.", "The gap in r²SCAN is typically 20 to 30% too narrow, by our tests."], "caution": "Some of these results are doubtful; see the notes after them.", "values": {"stable_charges": null, "transition_levels": null}, "structure": {"cell": {"a": 3.74, "b": 5.302, "c": 11.236}, "sites": [["Mg", "2a", 0, 0, 0], ["Mg", "4i", 0, 0, 0.3254], ["Se", "2d", 0.5, 0, 0.5], ["S", "4j", 0.5, 0, 0.1665]], "relaxed_in": "r²SCAN", "starting_structure": "a calculated one from the Alexandria database"}, "ground_state": {"method": "r²SCAN", "program": "our DFT code", "energy_above_hull_meV_per_atom": 15, "magnetic_order": "none"}, "notes_on_the_results": {"notes": ["VASP then ran DD-RSH-CAM on two of the defect's structures and on the perfect cell, with the atoms held. Those are the states that were stable in r²SCAN or might become so, and the hybrid hasn't tested any other charge. The valence-band top is the perfect cell's highest level, moved by r²SCAN's step from its k-point to the true top, and the gap of 3.8 eV is DD-RSH-CAM's by our DFT code. DD-RSH-CAM's share of exact exchange falls from 100% at short range to 19% at long range, which is the inverse of the crystal's electronic permittivity, and is half way between at 0.4 Å.", "Its levels in DD-RSH-CAM aren't settled, since at a charge of +1 a carrier has a wide orbital, which in so small a cell gains up to 0.3 eV too much by exchange with itself.", "Counting from the valence-band top, the study from r²SCAN's energies, in HSE06's gap of 3.2 eV, has (+1/0) at 0.10 eV. That puts (+1/0) 3.12 eV below HSE06's conduction-band bottom. That study's energy at a charge of +1 isn't plain r²SCAN's, whose self-interaction tends to spread a carrier. The trapped hole's energy is taken from its orbital, as calculated in the same structure without that carrier.", "These further numbers aren't settled. By DD-RSH-CAM's own states, at +1 and 0, (+1/0) lies 0.14 eV above the valence-band top. The energy of so spread a hole depends on the cell. At its one k-point, the perfect crystal's highest filled level lies 0.16 eV below the valence-band top, and the hole gains up to 0.35 eV by exchange with itself."]}, "run_times": {"this_property": ["Our DFT code, r²SCAN DFPT permittivity and Born charges with their ground state (6 atoms, 135 k-points, further k-points of its own for the field's response): 29 s on 4 vCPUs (AMD EPYC).", "Our DFT code, RPA@r²SCAN dielectric matrix at one q-point with its ground state (6 atoms, 9 k-points, 1,000 empty bands, 150 eV screening cutoff): 12 s on 16 vCPUs (AMD EPYC).", "Our DFT code, DD-RSH-CAM single point (6 atoms, 72 k-points): 19 s on 16 vCPUs (AMD EPYC).", "Our DFT code, DD-RSH-CAM's screened stand-in single point with band energies (6 atoms, 72 k-points, bands at 1 k-point): 22 s on 16 vCPUs (AMD EPYC).", "Our DFT code, r²SCAN single point (6 atoms, 72 k-points): 7 s on 4 vCPUs (AMD EPYC).", "Our DFT code, HSE06 single point with band energies (6 atoms, 72 k-points, bands at 1 k-point): 22 s on 16 vCPUs (AMD EPYC).", "Our DFT code, r²SCAN single point with band energies (6 atoms, 243 k-points, bands at 4 k-points): 10 s on 4 vCPUs (AMD EPYC).", "Our DFT code, r²SCAN DFPT Γ-point phonons, permittivity and Born charges with their ground state (6 atoms, 135 k-points, further k-points of its own for the field's response): 13 s on 16 vCPUs (AMD EPYC).", "pydefect, finite-size charge corrections, 22 runs: 2 to 3 s each on 4 vCPUs, summing to 50 s.", "Its runs, timed or not, include those on the perfect crystal, and the semilocal search for the defect's structures."]}}